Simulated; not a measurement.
{"formula": "Y4Ru3Zn", "space_group": "P4/mmm", "property": "relaxed structure and formation energy", "method": {"name": "r²SCAN", "program": "dft", "known_error": "On alloys and other crystals with few anions or none in our tests, it missed measured formation enthalpies by 0.05 eV per atom and volumes by 1.5% on average. Its competing phases and elements may have used one too. Put on one zero, their energies agreed within 0.13 meV per atom in nine of ten, but about one magnetic run in fifty ended in another state."}, "notes": ["A learned potential took the relaxation's first steps, and DFT finished it. No distortion of lower symmetry was looked for, except any that an order of spins or orbitals brings, so the crystal may be unstable against one.", "The hull is built from a list of measured and predicted phases of these elements, in the same method. Most of those were relaxed by a learned potential and then loosely by DFT, which in a few left the potential's cell as it was.", "In our tests the cohesive energies of 22 transition metals missed by 0.4 eV per atom on average, and a compound carries its elements' errors in proportion.", "The states at the Fermi level are averaged over about 0.1 eV.", "A label such as Ru1 counts that element's sites, in the structure's order.", "Our list of phases has no other structure of this formula, so none was compared."], "structure": {"cell": {"a": 4.836, "c": 6.903}, "sites": [["Y", "4i", 0, 0.5, 0.2419], ["Ru", "1a", 0, 0, 0], ["Ru", "1b", 0, 0, 0.5], ["Ru", "1c", 0.5, 0.5, 0], ["Zn", "1d", 0.5, 0.5, 0.5]], "relaxed_in": "r²SCAN", "before_relaxation": {"source": "a calculated one from the Alexandria database", "space_group": "P4/mmm", "cell": {"a": 4.863, "c": 6.954}, "sites": [["Y", "4i", 0, 0.5, 0.2411], ["Ru", "1a", 0, 0, 0], ["Ru", "1b", 0, 0, 0.5], ["Ru", "1c", 0.5, 0.5, 0], ["Zn", "1d", 0.5, 0.5, 0.5]]}}, "values": {"formation_energy_eV_per_atom": -0.361, "energy_above_hull_meV_per_atom": 0, "cohesive_energy_eV_per_atom": 4.97, "band_gap_eV": 0.0, "states_at_fermi_level_per_eV_per_atom": 0.51, "unenhanced_sommerfeld_coefficient_mJ_per_K2_per_mol_of_atoms": 1.19, "density_g_per_cm3": 7.45, "volume_Å3_per_atom": 20.18, "magnetic_order": "none", "dimensions_of_bonding": 3, "is_polar": false, "nearest_neighbours_Å": {"Y–Ru": 2.94, "Y–Zn": 3.0}, "neighbours": {"Y": "6 Ru (4 at 2.94 and 2 at 3.00 Å), 2 Zn at 3.00 Å and 6 Y (1 at 3.34, 4 at 3.42 and 1 at 3.56 Å)", "Ru1": "8 Y at 2.94 Å and 6 Ru (4 at 3.42 and 2 at 3.45 Å)", "Ru2": "8 Y at 3.00 Å, 4 Zn at 3.42 Å and 2 Ru at 3.45 Å", "Ru3": "8 Y at 2.94 Å, 4 Ru at 3.42 Å and 2 Zn at 3.45 Å", "Zn": "8 Y at 3.00 Å and 6 Ru (4 at 3.42 and 2 at 3.45 Å)"}, "lowest_mixture_of_other_formulas": [{"formula": "Y2RuZn", "space_group": "P4/mmm", "share_of_atoms": 0.5, "formation_energy_eV_per_atom": -0.396, "structure_is_from": "OQMD"}, {"formula": "Y3Ru2", "space_group": "I4/mmm", "share_of_atoms": 0.312, "formation_energy_eV_per_atom": -0.331, "structure_is_by_analogy": true}, {"formula": "YRu2", "space_group": "P6_3/mmc", "share_of_atoms": 0.188, "formation_energy_eV_per_atom": -0.314, "structure_is_from": "the Materials Project"}], "energy_above_that_mixture_meV_per_atom": -1}, "notes_on_the_results": {"notes": ["The formation energy is relative to hcp Y (ferromagnetic in r²SCAN, unlike the real metal; the moments lower it by about 40 meV per atom), hcp Ru and hcp Zn.", "The relaxed crystal is itself among the listed phases, one from Alexandria.", "No lower state came from starting with parallel or opposed spins."]}, "run_times": {"relaxation_and_ground_state": ["The learned potential PET-MAD, first guess at the structure, which DFT may not use (8 atoms): 13 s on 4 vCPUs (AMD EPYC).", "r²SCAN single point, 11 runs: from 5 s (8 atoms, 192 k-points, light settings) to 30 s (16 atoms, 100 k-points, spin-polarised, light settings) on 4 vCPUs (AMD EPYC), summing to 2.7 min.", "r²SCAN single point (16 atoms, 96 k-points, spin-polarised, light settings): 15 s on 16 vCPUs (AMD EPYC).", "r²SCAN relaxation (8 atoms, 256 k-points, 5 steps): 12 s on 4 vCPUs (AMD EPYC).", "r²SCAN single point with band energies (8 atoms, 256 k-points, bands at 149 k-points): 16 s on 4 vCPUs (AMD EPYC).", "Together these used 17 vCPU-minutes."]}}